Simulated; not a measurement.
{"property": "hyperfine couplings of a paramagnetic defect, as ESR and ENDOR would see them", "host": "diamond", "formula": "C", "defect": "Ge on a site of C next to Mg on a site of C", "symbol": "Ge_C–Mg_C", "charge": 1, "spin_S": "1/2", "method": "Every coupling is calculated by DFT, and not measured, in the plane-wave PAW program VASP 6.6.1 (a patched build), with the tensors as in Szász, Hornos, Marsman and Gali (Phys. Rev. B 88, 075202). Each is under its method's name: the screened hybrid HSE06; DD-PBE0, an unscreened hybrid with a share of 1/ε∞ = 0.173 of exact exchange (with ε∞ from r²SCAN in our DFT code); the meta-GGA r²SCAN; or the GGA PBEsol. With less exact exchange a trapped carrier tends to spread further. The cell has 216 sites, on r²SCAN's lattice from our DFT code, with the Γ point alone, a cutoff of 405 eV and the PAW files C, Ge_d_GW and Mg_pv. The starting structure and the spin came from an earlier search over sites, shapes and spins, in r²SCAN and HSE06 in our DFT code. HSE06 relaxed it at that spin, aiming at forces under 0.05 eV/Å. Each method was then made self-consistent at that one structure and spin, from HSE06's orbitals. The contact term includes VASP's perturbative term for the core's polarisation at C, which VASP finds with a GGA's potential in every method. It leaves out the frozen core's polarisation at Ge and Mg. The calculation is scalar-relativistic, with no spin–orbit coupling, and so has no g shift and no orbital term. It has no vibrations either. Nuclear spins, moments and abundances are from EasySpin's table, after Stone (IAEA INDC(NDS)-0658 and 0650).", "lab_check": "For nuclei other than transition-metal guests' own, the method passed its check against 73 measured couplings of 45 centres: HSE06's median error in a coupling's size was 7%, with 65 within 30%. DD-PBE0's was 7%, r²SCAN's 10% and PBEsol's 19%. HSE06's median error in 16 measured quadrupole couplings' sizes was 8%, and 58 of 71 centres had the point group of their source's model. Signs weren't checked, and many of the measured values were read from abstracts or from others' tables. Another 8 measured centres have no finished calculation.", "known_error": "In tests in HSE06 on a few centres, the largest coupling of the atom with the most spin changed by up to 7% in a cell twice as large (5 centres, in SiC, AlN, Si₃N₄ and HfO₂), by up to 3% with a higher cutoff and finer grids (9 centres), and by under 1% when relaxed further (10). In the first two of those tests, weaker couplings changed by up to 11% and 6%. All of those were at the Γ point. For five more centres in smaller cells of InGaZnO₄, In₂O₃ and ZnO, three of them at a mean-value point, the higher cutoff and finer grids changed none by over 4%. In narrower gaps the spin reaches further, and the errors are larger: for Se⁺ in Si, in PBEsol, 512 sites on a mesh changed the nearest Si's coupling by about 20%, and a weaker one by over a factor of two. Each PAW file was tested on a few small radicals or free ions, against all-electron X2C in PySCF in the same functional, with the coupling's operator by our own code. Each isotope below has VASP's error in a for the worst test with s-like spin, and for the worst with pure p or d spin, whose a comes from polarisation alone, where there was such a test. Those errors are percentages of the all-electron HSE06 value, and a positive one lies on the side away from zero. With p or d spin, much of r²SCAN's and PBEsol's difference from HSE06 in a is this error in the core's treatment, so b and the atoms' spins compare the functionals more fairly. The field gradients weren't tested in that way. Quadrupole couplings of B, Zn, Ga, Ge and In may be somewhat off. Searching 61 defects again, with three times the random moves, found a lower state at 7 of their 183 stable charges (4%).", "definitions": "Couplings are for H = S·A·I, with the state's whole spin S, and include the sign of the isotope's magnetic moment. The isotropic part a is the contact term. The axial part b is half of the dipolar principal value of largest size, so an axial tensor has a + 2b along its axis and a − b across it. At g = 2, 28.0 MHz splits a line by 1 mT. Vzz is the electric field gradient's principal value of largest size, and η is |Vxx − Vyy|/|Vzz|. In the methods other than HSE06, b and Vzz are from the principal values whose axes lie nearest to HSE06's. An atom's spin is the net spin, in electrons, of all the space that is nearer to it than to any other atom, so a vacancy's is shared among its neighbours. The parts by angular momentum are those within its PAW sphere, which misses much of a diffuse orbital and can take in some of a neighbour's. Places are in Å from the defect's middle. They and the axes are in the Cartesian frame of the primitive cell below. A small v is a vacancy.", "structure_in_HSE06": {"in_words": "One Mg lies between the sites, with 9 C at 1.83 to 2.12 Å and 1 Ge at 2.25 Å. One Ge lies 0.36 Å from a 4-fold site of C, with 5 C at 1.85 to 2.36 Å and 1 Mg at 2.25 Å. A 4-fold site of C is empty, 1.07 Å from the Mg and 1.18 Å from the Ge. Those two atoms are 2.25 Å apart.", "atoms_as_element_x_y_z_spin": ["Mg 0.63 -0.64 0.64 0.03", "Ge -0.65 0.67 -0.67 -0.02", "C 0.96 -0.98 -1.12 0.05", "C 0.96 1.12 0.99 0.05", "C -1.15 -1.02 1.03 0.35", "C 0.17 1.84 -1.84 0.09", "C -1.83 -0.17 -1.83 0.02", "C -1.83 1.83 0.17 0.02", "C 1.85 -1.86 -0.07 0.00", "C 1.85 0.07 1.86 0.00", "C -0.07 -1.87 1.87 0.01", "C 2.72 -0.90 0.90 0.00", "C 0.89 -2.73 0.90 0.00", "C 0.89 -0.90 2.74 0.00"]}, "spin_on_all_atoms_by_element": {"HSE06": {"C": 0.98, "Ge": -0.01, "Mg": 0.03}, "DD-PBE0": {"C": 0.98, "Ge": -0.01, "Mg": 0.03}, "r²SCAN": {"C": 0.98, "Ge": -0.01, "Mg": 0.03}, "PBEsol": {"C": 0.97, "Ge": 0.01, "Mg": 0.03}}, "isotopes": {"⁷³Ge": {"I": "9/2", "γ/2π_MHz/T": -1.49, "Q_barn": -0.19, "natural_abundance_percent": 7.73, "tests_on_radicals": {"with s-like spin": {"all_electron_a_in_HSE06_MHz": -209, "VASP's_error_percent": {"HSE06": -3, "r²SCAN": -4, "PBEsol": 0}}, "with pure p spin": {"all_electron_a_in_HSE06_MHz": -60.2, "VASP's_error_percent": {"HSE06": -12, "r²SCAN": -18, "PBEsol": 1}}, "VASP's_error_in_b_in_HSE06_percent": -1}}, "²⁵Mg": {"I": "5/2", "γ/2π_MHz/T": -2.608, "Q_barn": 0.199, "natural_abundance_percent": 10.0, "tests_on_radicals": {"with s-like spin": {"all_electron_a_in_HSE06_MHz": -177, "VASP's_error_percent": {"HSE06": 0, "r²SCAN": -6, "PBEsol": 0}}, "VASP's_error_in_b_in_HSE06_percent": 1}}, "¹³C": {"I": "1/2", "γ/2π_MHz/T": 10.708, "natural_abundance_percent": 1.07, "tests_on_radicals": {"with s-like spin": {"all_electron_a_in_HSE06_MHz": 288, "VASP's_error_percent": {"HSE06": 1, "r²SCAN": 9, "PBEsol": 5}}, "with pure p spin": {"all_electron_a_in_HSE06_MHz": 83.2, "VASP's_error_percent": {"HSE06": 5, "r²SCAN": 40, "PBEsol": 19}}, "VASP's_error_in_b_in_HSE06_percent": 3}}}, "about_the_shells": "No symmetry was imposed on the runs. The approximate point group has those of the crystal's operations that keep the nearby atoms within 0.07 Å (0.2 Å in a flexible network, if its bonds match), and the main spins and their couplings within 15%, in HSE06 or on a mesh if one was run. Spins and tensors are averaged over it, since the supercell and its k-point often have less symmetry than the defect. Where they split like nuclei by more than that, the group found is too low. A shell is the nuclei of one element that lie about as far from the defect's middle and whose principal values match within about 5% of the largest, by symmetry or by chance. Its values are their mean, and its place, neighbours and axis are those of one of them. Only the defect's own atoms, those with the most spin and the most strongly coupled are given, and none that lies nearly as close to the defect's image in the next cell. The values are for one frozen structure, whose spin can be gathered on fewer atoms than ESR finds. A real centre that hops or tunnels between like distortions shows their average, and one on another of the host's sites may differ.", "approximate_point_group": "Cs", "shells": [{"nucleus": "⁷³Ge", "count": 1, "role": "the defect's own", "place_Å": "-0.65 0.67 -0.67", "from_the_nearest_atom_with_the_most_spin_Å": 2.45, "neighbours": "4 C at 1.85 to 2.35 Å and 1 Mg at 2.25 Å", "spin_on_each_atom": {"HSE06": -0.015, "DD-PBE0": -0.009, "r²SCAN": -0.01, "PBEsol": 0.007}, "spin_in_its_sphere_in_HSE06": {"s": -0.007, "p": -0.022, "d": 0.021}, "isotropic_a_MHz": {"HSE06": 23.4, "DD-PBE0": 19.3, "r²SCAN": 18.1, "PBEsol": 9.27}, "axial_b_MHz": {"HSE06": 1.2, "DD-PBE0": 1.01, "r²SCAN": 1.11, "PBEsol": 0.72}, "principal_values_in_HSE06_MHz": [25.8, 22.8, 21.6], "axis_of_b_in_HSE06": "-0.39 0.65 -0.65", "quadrupole_coupling_eQVzz/h_MHz": {"HSE06": -64.6, "DD-PBE0": -62.7, "r²SCAN": -57.0, "PBEsol": -57.5}, "η_in_HSE06": 0.08}, {"nucleus": "²⁵Mg", "count": 1, "role": "the defect's own", "place_Å": "0.63 -0.64 0.64", "from_the_nearest_atom_with_the_most_spin_Å": 1.86, "neighbours": "9 C at 1.83 to 2.12 Å and 1 Ge at 2.25 Å", "spin_on_each_atom": {"HSE06": 0.032, "DD-PBE0": 0.031, "r²SCAN": 0.026, "PBEsol": 0.027}, "spin_in_its_sphere_in_HSE06": {"p": 0.014, "d": 0.015}, "isotropic_a_MHz": {"HSE06": 0.56, "DD-PBE0": 0.46, "r²SCAN": -0.41, "PBEsol": 0.0}, "axial_b_MHz": {"HSE06": -2.74, "DD-PBE0": -2.57, "r²SCAN": -2.25, "PBEsol": -2.13}, "principal_values_in_HSE06_MHz": [-4.92, 3.34, 3.25], "axis_of_b_in_HSE06": "0.86 0.36 -0.36", "quadrupole_coupling_eQVzz/h_MHz": {"HSE06": -12.1, "DD-PBE0": -11.8, "r²SCAN": -11.1, "PBEsol": -11.2}, "η_in_HSE06": 0.51}, {"nucleus": "¹³C", "count": 1, "role": "the one with the most spin in HSE06", "place_Å": "-1.14 -1.02 1.03", "neighbours": "3 C at 1.47 to 1.60 Å and 1 Mg at 1.86 Å", "spin_on_each_atom": {"HSE06": 0.353, "DD-PBE0": 0.325, "r²SCAN": 0.295, "PBEsol": 0.247}, "spin_in_its_sphere_in_HSE06": {"s": 0.017, "p": 0.231}, "isotropic_a_MHz": {"HSE06": 67.9, "DD-PBE0": 58.4, "r²SCAN": 70.3, "PBEsol": 36.1}, "core's_part_of_a_in_HSE06_MHz": -50.3, "axial_b_MHz": {"HSE06": 42.8, "DD-PBE0": 39.6, "r²SCAN": 37.0, "PBEsol": 29.9}, "principal_values_in_HSE06_MHz": [153, 25.4, 24.8], "axis_of_b_in_HSE06": "0.64 0.54 -0.54"}, {"nucleus": "¹³C", "count": 1, "place_Å": "0.17 1.84 -1.84", "from_the_nearest_atom_with_the_most_spin_Å": 4.26, "neighbours": "3 C at 1.51 to 1.53 Å and 1 Ge at 1.85 Å", "spin_on_each_atom": {"HSE06": 0.086, "DD-PBE0": 0.086, "r²SCAN": 0.085, "PBEsol": 0.081}, "spin_in_its_sphere_in_HSE06": {"s": 0.005, "p": 0.059}, "isotropic_a_MHz": {"HSE06": 21.4, "DD-PBE0": 19.5, "r²SCAN": 23.9, "PBEsol": 14.0}, "core's_part_of_a_in_HSE06_MHz": -12.8, "axial_b_MHz": {"HSE06": 11.0, "DD-PBE0": 11.0, "r²SCAN": 11.0, "PBEsol": 10.1}, "principal_values_in_HSE06_MHz": [43.4, 10.5, 10.3], "axis_of_b_in_HSE06": "0.60 0.57 -0.57"}, {"nucleus": "¹³C", "count": 2, "place_Å": "-2.70 -2.73 0.92", "from_the_nearest_atom_with_the_most_spin_Å": 2.31, "neighbours": "4 C at 1.52 to 1.55 Å", "spin_on_each_atom": {"HSE06": 0.036, "DD-PBE0": 0.034, "r²SCAN": 0.033, "PBEsol": 0.029}, "spin_in_its_sphere_in_HSE06": {"s": 0.003, "p": 0.025}, "isotropic_a_MHz": {"HSE06": 18.3, "DD-PBE0": 16.5, "r²SCAN": 18.0, "PBEsol": 12.3}, "core's_part_of_a_in_HSE06_MHz": -5.23, "axial_b_MHz": {"HSE06": 5.22, "DD-PBE0": 4.99, "r²SCAN": 4.87, "PBEsol": 4.21}, "principal_values_in_HSE06_MHz": [28.7, 13.1, 12.9], "axis_of_b_in_HSE06": "0.65 0.62 -0.45"}, {"nucleus": "¹³C", "count": 2, "place_Å": "0.96 -0.98 -1.12", "from_the_nearest_atom_with_the_most_spin_Å": 3.01, "neighbours": "3 C at 1.47 to 1.64 Å, 1 Mg at 1.83 Å and 1 Ge at 2.35 Å", "spin_on_each_atom": {"HSE06": 0.052, "DD-PBE0": 0.049, "r²SCAN": 0.044, "PBEsol": 0.042}, "spin_in_its_sphere_in_HSE06": {"s": 0.003, "p": 0.034}, "isotropic_a_MHz": {"HSE06": 9.21, "DD-PBE0": 7.99, "r²SCAN": 7.95, "PBEsol": 6.07}, "core's_part_of_a_in_HSE06_MHz": -7.4, "axial_b_MHz": {"HSE06": 6.68, "DD-PBE0": 6.34, "r²SCAN": 5.88, "PBEsol": 5.27}, "principal_values_in_HSE06_MHz": [22.6, 2.61, 2.44], "axis_of_b_in_HSE06": "0.67 -0.35 -0.65"}, {"nucleus": "¹³C", "count": 2, "place_Å": "-1.84 -1.85 0.02", "from_the_nearest_atom_with_the_most_spin_Å": 1.48, "neighbours": "4 C at 1.48 to 1.57 Å", "spin_on_each_atom": {"HSE06": 0.009, "DD-PBE0": 0.01, "r²SCAN": 0.007, "PBEsol": 0.012}, "spin_in_its_sphere_in_HSE06": {"s": -0.002, "p": 0.003}, "isotropic_a_MHz": {"HSE06": -13.1, "DD-PBE0": -11.5, "r²SCAN": -10.7, "PBEsol": -7.42}, "core's_part_of_a_in_HSE06_MHz": -1.07, "axial_b_MHz": {"HSE06": 2.73, "DD-PBE0": 2.65, "r²SCAN": 2.61, "PBEsol": 2.36}, "principal_values_in_HSE06_MHz": [-16.4, -15.2, -7.63], "axis_of_b_in_HSE06": "0.77 0.62 -0.16"}, {"nucleus": "¹³C", "count": 1, "place_Å": "-0.92 -2.73 2.74", "from_the_nearest_atom_with_the_most_spin_Å": 2.42, "neighbours": "4 C at 1.49 to 1.54 Å", "spin_on_each_atom": {"HSE06": 0.016, "DD-PBE0": 0.016, "r²SCAN": 0.015, "PBEsol": 0.013}, "spin_in_its_sphere_in_HSE06": {"s": 0.001, "p": 0.011}, "isotropic_a_MHz": {"HSE06": 6.22, "DD-PBE0": 5.51, "r²SCAN": 6.38, "PBEsol": 3.76}, "core's_part_of_a_in_HSE06_MHz": -2.43, "axial_b_MHz": {"HSE06": 2.55, "DD-PBE0": 2.43, "r²SCAN": 2.34, "PBEsol": 2.03}, "principal_values_in_HSE06_MHz": [11.3, 3.87, 3.47], "axis_of_b_in_HSE06": "0.45 0.63 -0.63"}], "agreement_between_methods": {"about": "Each is against HSE06. The overlap is 1 − Σ|s − s′|/Σ(|s| + |s′|) over all atoms, and is 1 where their spins are the same. The counts and the mean are over the shells above that have a principal value of 5 MHz or more in HSE06, and the mean is of the changes' sizes, in the principal value whose axis lies nearest to that of HSE06's largest.", "DD-PBE0": {"overlap_of_the_atoms'_spins": 0.96, "shells_with_the_same_sign_of_a": "7 of 7", "same_strongest_shell": true, "mean_change_in_the_largest_principal_value_percent": 9}, "r²SCAN": {"overlap_of_the_atoms'_spins": 0.91, "shells_with_the_same_sign_of_a": "7 of 7", "same_strongest_shell": true, "mean_change_in_the_largest_principal_value_percent": 10}, "PBEsol": {"overlap_of_the_atoms'_spins": 0.85, "shells_with_the_same_sign_of_a": "7 of 7", "same_strongest_shell": true, "mean_change_in_the_largest_principal_value_percent": 34}}, "host_crystal": {"space_group": "Fd-3m", "primitive_cell_Å": ["0.0000 1.7799 -1.7799", "-1.7799 -1.7799 0.0000", "0.0000 1.7799 1.7799"], "supercell_matrix": [[-3, 0, 3], [-3, 0, -3], [-3, -6, -3]], "nearest_image_Å": 10.7}, "run_times": ["a rough start in PBEsol or PBEsol+U, an HSE06 relaxation, and the couplings in HSE06 and then in the three other methods, in VASP (216 atoms): 5,779 s on 16 vCPUs (AMD EPYC)."]}